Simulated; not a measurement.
{"formula": "Ga2Te5", "space_group": "Cc", "property": "point defect", "of": {"defect": "Te vacancy", "site": ["Te", "4a", 0.001, 0.2391, 0.731]}, "method": {"name": "r²SCAN+rVV10 supercell at one k-point, searched from several starting structures in PBEsol, corrected for its size, and set against HSE06's band edges", "program": "VASP 6.6.1, with our DFT code for the band edges and the permittivity, and pydefect 0.10.1 for the correction", "known_error": "Seven anion vacancies' levels were 0.6 eV from measured ones on average; formation energies were 0.5 eV off for Schottky and Frenkel pairs, nearly all in halides, and a like calculation of neutral oxygen vacancies was 0.8 eV off."}, "notes": ["Charges from +2 to −2 were calculated, in a supercell of 56 atoms whose images lie 10.2 Å apart. There, at one mean-value k-point, away from Γ, VASP relaxed 17 defect structures with PBEsol, and then, with r²SCAN+rVV10, the best at each charge that the defect held. A relaxation stops, often at its first step in the second functional, once it is predicted to gain under 4 meV more in the first or 8 meV in the second, and that gain is counted. One that runs out of steps may have up to 50 meV left. The size correction (after Kumagai and Oba) uses a static permittivity taken as 13 to 92 by axis. In our DFT code's perturbation theory with r²SCAN a polar vibration is too near zero in frequency to fix the permittivity, and that vibration is taken as real and very soft. Of three sites it is on the one that is lowest at a charge of 0, by 0.01 and 0.83 eV in PBEsol. Its other charges were started only there, and on another site its levels may differ. Of the five sites that Te has, only three were calculated.", "The remaining notes are on the crystal's structure and ground state.", "Without spin–orbit coupling, a narrow gap in r²SCAN+rVV10 of a compound of Sb, Te, Hg or Tl can be too wide as well as too narrow."], "caution": "The crystal's structure or ground state is in some doubt; see the notes after the results.", "structure": {"cell": {"a": 4.163, "b": 16.073, "c": 13.542, "beta": 90.15}, "sites": [["Ga", "4a", 0, 0.0042, 0], ["Ga", "4a", 0.0011, 0.3869, 0.6572], ["Te", "4a", 0.0011, 0.3083, 0.0809], ["Te", "4a", 0.001, 0.2391, 0.731], ["Te", "4a", 0.0014, 0.0139, 0.1981], ["Te", "4a", 0.4987, 0.3558, 0.9294], ["Te", "4a", 0.4996, 0.1031, 0.9584]], "relaxed_in": "r²SCAN+rVV10", "starting_structure": "a calculated one from the Open Quantum Materials Database"}, "values": {"host_band_gap_eV": 1.24, "stable_charges": [0], "further_charges_may_be_stable": true, "transition_levels": [], "formation_energy_with_fermi_level_at_valence_band_top_eV": {"+2": 1.24, "0": 1.14}, "formation_energy_with_fermi_level_in_mid_gap_eV": 1.14, "growth_for_these_energies": {"favours_the_defect": "most", "chemical_potentials_from_elements_at_0_K_eV": {"Te": -0.03}, "in_equilibrium_with": ["solid Ga₂Te₃ from the Materials Project"]}, "opposite_growth": {"chemical_potentials_from_elements_at_0_K_eV": {"Te": 0.0}, "in_equilibrium_with": ["elemental Te"], "adds_to_formation_energy_eV": 0.03}}, "ground_state": {"method": "r²SCAN+rVV10", "program": "our DFT code", "energy_above_hull_meV_per_atom": 8, "magnetic_order": "none"}, "notes_on_the_results": {"notes": ["Aligned by the mean electrostatic potential, HSE06's valence-band top lies 0.12 eV below r²SCAN+rVV10's, and its conduction-band bottom 0.18 eV above r²SCAN+rVV10's, whose gap is 0.93 eV with the supercell's settings. These values leave out spin–orbit coupling, which narrows the ground state's gap by 0.06 eV. Unless it is said below, a deep level stays put while those edges move, so its depth changes by that edge's shift.", "The defect is neutral at every Fermi level, with no level in the gap. No positive state was found to be stable in the gap (though the crossing (+2/0) lies only 0.05 eV inside the valence band).", "At a charge of 0, its nearest Ga (at first 2.58 Å away) moves about 0.4 Å inwards, and its 2 nearest Te (at first 3.01 Å away) move about 0.05 Å inwards.", "At a charge of +2 it or the atoms near it can rearrange, but the best such structure that was found misses being stable by 0.10 eV where it comes nearest: its nearest Ga (at first 2.58 Å away) moves about 0.8 Å outwards, and its 2 nearest Te (at first 3.01 Å away) move about 0.05 Å outwards.", "These further numbers aren't settled. States at a charge of −1 and −2 aren't counted, since a carrier is too loosely held for this method to be trusted on its energy. If they are counted, then by r²SCAN+rVV10's own states, at +2, 0, −1 and −2, (0/−1) lies 0.11 eV below the conduction-band bottom, and (−1/−2) lies 0.04 eV below the conduction-band bottom. A carrier in a wide orbital is counted from its band edge there, and moves with it from r²SCAN to HSE06. The energy of so spread an electron depends on the cell. At its one k-point, the perfect crystal's lowest empty level lies 0.10 eV above the conduction-band bottom.", "The remaining notes are on the crystal's structure and ground state.", "The crystal's structure is within 0.1 Å of space group Cmc2_1.", "The crystal lies 8 meV per atom above another structure of this formula, one from the Materials Project in space group I4/m."]}, "run_times": {"this_property": ["Our DFT code, r²SCAN single point (14 atoms, 24 k-points): 18 s on 4 vCPUs (AMD EPYC).", "Our DFT code, r²SCAN single point (14 atoms, 96 k-points): 13 s on 16 vCPUs (AMD EPYC).", "Our DFT code, r²SCAN single point with band energies, 2 runs (14 atoms, 24 k-points): 16 s (bands at 37 k-points) and 44 s (bands at 66 k-points) on 16 vCPUs.", "Our DFT code, r²SCAN single point with band energies (14 atoms, 24 k-points, bands at 17 k-points): 37 s on 4 vCPUs (AMD EPYC).", "Our DFT code, HSE06 single point with band energies (14 atoms, 45 k-points, bands at 7 k-points): 6.0 min on 32 vCPUs (AMD EPYC).", "Our DFT code, r²SCAN single point with band energies (14 atoms, 45 k-points, bands at 4 k-points): 23 s on 4 vCPUs (AMD EPYC).", "Our DFT code, r²SCAN DFPT Γ-point phonons, permittivity and Born charges with their ground state (14 atoms, 81 k-points, 144-point k-mesh for the density and further k-points of its own for the field's response): 6.4 min on 16 vCPUs (AMD EPYC).", "pydefect, finite-size charge corrections, 15 runs: 2 to 3 s each on 4 vCPUs, summing to 31 s.", "Its runs, timed or not, include those on the perfect crystal, and any on an element, but not those behind its hull of competing phases."]}}